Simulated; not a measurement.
{"formula": "CsGa3", "space_group": "I-4m2", "property": "band gap under pressure", "method": {"name": "r²SCAN, from cells of slightly less and more volume with the shape and atoms relaxed, at 0 K", "program": "dft", "known_error": "In our tests of r²SCAN on nine mostly stiff crystals without moments, the gap's dE/d ln V was on average 1.0 eV from the measured one and its dE/dP 7 meV per GPa, though a soft crystal's error per GPa can be many times that."}, "caution": "Some of these results are doubtful; see the notes after them.", "structure": {"cell": {"a": 6.396, "c": 15.265}, "sites": [["Cs", "2a", 0, 0, 0], ["Cs", "4f", 0, 0.5, 0.1274], ["Ga", "2b", 0, 0, 0.5], ["Ga", "8i", 0.2091, 0, 0.2253], ["Ga", "8i", 0.3077, 0, 0.389]], "relaxed_in": "r²SCAN", "starting_structure": "a calculated one from the Materials Project"}, "values": {"gap_slope_with_pressure_meV_per_GPa": null, "gap_slope_with_log_volume_eV": null, "least_direct_gap_slope_with_log_volume_eV": -2.41, "hydrostatic_bulk_modulus_GPa": 35.5}, "ground_state": {"method": "r²SCAN", "program": "dft", "energy_above_hull_meV_per_atom": 0, "band_gap_eV": 0.32, "magnetic_order": "none"}, "notes_on_the_results": {"notes": ["With 1% less and more volume (steps of 0.01 in ln V), and the shape and atoms relaxed, the pressure changes by +0.36 and −0.35 GPa, which is a bulk modulus of 35.5 GPa. Each 1% of volume changes a by 0.35% and c by 0.30%.", "The r²SCAN gap changes by −13 meV when squeezed and by −12 meV when stretched. Those make no single slope, as the bottom of the conduction bands moves to another k-point when squeezed. The squeezed side alone gives a dE/d ln V of 1.29 eV and the stretched side −1.20, and neither counts as a result.", "The least direct gap changes by +24 meV when squeezed and by −24 meV when stretched, so its dE/d ln V is −2.41 eV and its dE/dP is 68.0 meV per GPa.", "The remaining notes are on the crystal's structure and ground state.", "In r²SCAN, a gap as narrow as this crystal's is often half the real one, or less."]}, "run_times": {"this_property": ["r²SCAN relaxation in a fixed cell, 5 runs (12 atoms, 147 k-points): from 7 s (1 step) to 18 s (4 steps) on 16 vCPUs (AMD EPYC), summing to 69 s.", "r²SCAN single point with band energies, 3 runs (12 atoms, 75 k-points, bands at 35 k-points): 32 s each on 4 vCPUs (AMD EPYC), summing to 96 s.", "Together these used 25 vCPU-minutes."]}}